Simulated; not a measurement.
{"formula": "La2MgNbO6", "space_group": "P2_1/c", "property": "effective masses", "method": {"name": "r²SCAN without spin–orbit coupling or phonons, as the bare bands' conductivity masses, averaged over each edge's carriers at 300 K", "program": "The DFT code and BoltzTraP2 26.3.1", "known_error": "We have no test on magnets or on bands as narrow as its electrons' and holes', whose masses depend strongly on the functional, and whose real carriers often hop as small polarons."}, "notes": ["A carrier's mass is the harmonic mean over directions.", "The distance to the next band is the least at one k-point, among the states within 0.1 eV of the edge.", "A density-of-states mass is that of one band with both spins which would hold as many carriers.", "The moments are held in their order, which a real crystal may have lost at 300 K. Another order, even of nearly the same energy, can halve or double a heavy mass.", "Coordinates of k are in the reciprocal axes of the conventional cell.", "The remaining notes are on the crystal's structure and ground state.", "r²SCAN can choose the wrong magnetic order, or give one to a crystal that really has none."], "caution": "Some of these results are doubtful; see the notes after them.", "values": {"electron_mass_mₑ": 5.0, "electron_masses_by_direction_mₑ": {"at 16° from c": 17, "across that direction": 3.7}, "electron_density_of_states_mass_mₑ": 4.2, "effective_density_of_conduction_states_at_300_K_per_cm3": 2.2e+20, "conduction_bottom_at": "zone-boundary point k = (0.5, 0, −1)", "distance_to_the_next_conduction_band_of_its_spin_eV": 0.0, "distance_to_the_conduction_bottom_of_the_other_spin_eV": 0.23, "hole_mass_mₑ": 5.1, "hole_masses_by_direction_mₑ": {"at 7° from the normal to the ab plane": 3.4, "along b": 5.4, "at 7° from a": 9.0}, "hole_density_of_states_mass_mₑ": 5.4, "effective_density_of_valence_states_at_300_K_per_cm3": 3.1e+20, "valence_top_at": "near k = (0, 0.22, 0)", "distance_to_the_next_valence_band_of_its_spin_eV": 0.0, "distance_to_the_valence_top_of_the_other_spin_eV": "over 3"}, "structure": {"cell": {"a": 5.682, "b": 5.663, "c": 9.807, "beta": 125.52}, "sites": [["La", "4e", 0.2433, 0.0525, 0.7513], ["Mg", "2a", 0, 0, 0], ["Nb", "2d", 0.5, 0, 0.5], ["O", "4e", 0.1639, 0.1981, 0.4587], ["O", "4e", 0.2418, 0.7093, 0.4478], ["O", "4e", 0.3405, 0.0119, 0.2517]], "relaxed_in": "r²SCAN", "starting_structure": "a calculated one from the Materials Project"}, "ground_state": {"method": "r²SCAN", "program": "dft", "energy_above_hull_meV_per_atom": 32, "magnetic_order": "ferromagnetic", "kind_of_order_is_decided_in_this_method": false}, "notes_on_the_results": {"notes": ["Holes, whose edge lies at a point near k = (0, 0.22, 0): 3.35 mₑ at 7° from the normal to the ab plane, 5.42 along b and 9.04 at 7° from a, with a harmonic mean of 5.05. Their density-of-states mass, that of one band with both spins which would hold as many carriers as all their valleys do, is 5.37 mₑ. At the edge's own wavevector, the next band of its spin lies 0.35 eV lower. Among the states within 0.1 eV of the edge, that vertical distance falls to zero. The other spin's edge lies about 3.67 eV lower.", "HSE06 puts the conduction bottom at Γ, so the electrons' masses may differ from these.", "HSE06 puts the valence top at Γ, so the holes' masses may differ from these.", "The gap of these bands, 0.64 eV, is well under HSE06's, 1.68, so their edges may be other states than the real ones, or have other shapes.", "The remaining notes are on the crystal's structure and ground state.", "The magnetic order is undecided, since the lowest states are too close to rank with confidence.", "The gap depends on the order: in r²SCAN and on the same k-points, another state, with opposed spins and no net moment, has a gap that is 0.09 eV wider.", "Without a U, the gap in r²SCAN of a compound with moments on an open d shell can be several times too narrow."]}, "run_times": {"this_property": ["r²SCAN single point with band energies, 5 runs (20 atoms, 160 k-points, spin-polarised): from 27 s (bands at 63 k-points) to 51 s (bands at 320 k-points) on 16 vCPUs (AMD EPYC), summing to 3.1 min.", "BoltzTraP2, band interpolation and Boltzmann transport (20 atoms, 10 bands, 473 irreducible k-points): 7 s on 4 vCPUs (AMD EPYC).", "Together these used 51 vCPU-minutes."]}}